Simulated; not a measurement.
{"formula": "CrAs", "space_group": "P6_3/mmc", "property": "relaxed structure and ground state", "method": {"name": "HSEsol", "program": "dft", "in_general": "The crystal is relaxed with density functional theory in a plane-wave PAW code, using HSEsol, a hybrid of PBEsol with a quarter of exact exchange at short range, with spin. DFT starts from a learned potential's guess (PET-MAD or PET-OMat) where that lies near the starting structure, and from the starting structure too where the guess goes far. A few collinear magnetic orders are tried wherever a moment survives, and the relaxation keeps the starting symmetry unless such an order lowers it. All this is at 0 K, for perfectly ordered crystals, without zero-point energy, spin–orbit coupling, a Hubbard U or long-range dispersion forces. Here r²SCAN relaxes each crystal first and searches its magnetic orders. HSEsol then relaxes it again on a coarser k-mesh, and its energy is corrected to the usual mesh by the change that r²SCAN shows between the two. In HSE06, where we tested it, that leaves an error of about 2 meV per atom in an insulator, and up to 20 in a metal. Where both functionals give a crystal no moments and a gap of over 0.15 eV, and r²SCAN shows that the coarser mesh displaces its structure, that is corrected in the same way.", "caveats": ["In a magnetic alloy or element, HSEsol has several states of the d orbitals, and one of lower symmetry may lie below this one. In our tests in HSE06 one did in four of eight such metals, by 0.04 to 0.21 eV per atom. Opposed spins can themselves lower the symmetry and reach such a state, so the difference between the two orders may be off by as much.", "HSEsol keeps HSE06's screening length, which HSE06's authors chose partly by its agreement with 13 solids' measured band gaps."]}, "notes": ["In a magnetic alloy or element, HSEsol has several states of the d orbitals, and one of lower symmetry may lie below this one. In our tests in HSE06 one did in four of eight such metals, by 0.04 to 0.21 eV per atom. Opposed spins can themselves lower the symmetry and reach such a state, so the difference between the two orders may be off by as much.", "HSEsol began from r²SCAN's result, and ran on a coarser k-mesh. Its energy is corrected to the usual mesh by the change that r²SCAN shows between the two, which in a metal leaves it uncertain by 5 to 20 meV per atom."], "caution": "Some of these results are doubtful; see the notes after them.", "structure": {"cell": {"a": 3.739, "c": 5.426}, "sites": [["Cr", "2a", 0, 0, 0], ["As", "2c", "1/3", "2/3", 0.25]], "relaxed_in": "HSEsol", "starting_structure": "a measured one from the Crystallography Open Database", "before_relaxation": {"space_group": "Pnma", "cell": {"a": 5.741, "b": 3.486, "c": 6.222}, "sites": [["Cr", "4c", 0.01, 0.25, 0.19], ["As", "4c", 0.2, 0.25, 0.58]]}}, "values": {"volume_Å3_per_atom": 16.42, "density_g_per_cm3": 6.42, "formation_energy_eV_per_atom": -0.436, "band_gap_eV": 0.0, "magnetic_order": "antiferromagnetic", "net_spin_moment_μB_per_formula_unit": 0.0, "largest_atomic_spin_moment_μB": 3.01}, "measured": ["The calculation began from the structure of COD 9008929 (Wyckoff, Crystal Structures, volume 1, 1963)."], "notes_on_the_results": {"notes": ["Relaxed CrAs: space group P6_3/mmc, 4 atoms in the primitive cell, 16.42 Å³ per atom, 6.42 g/cm³", "The crystal began in space group Pnma with 8 atoms in the primitive cell, and ended within 0.03 Å of this higher symmetry.", "Neighbours: Cr has 6 As at 2.55 Å and 2 Cr at 2.71 Å [CrAs₆ octahedron, angles 86 to 94°]. As has 6 Cr at 2.55 Å.", "Formation energy: −0.436 eV per atom, from antiferromagnetic bcc Cr (space group Im-3m) and black As (space group Cmce; HSEsol puts this form 19 meV per atom lower than grey As).", "Magnetism: undecided, since HSEsol can't rank its best parallel and opposed orders. The results here are for the one that is antiferromagnetic, with no net moment. Spins are opposed in all of the Cr–Cr pairs at 2.71 Å and in none at 3.74 Å. The spins form alternating (001) layers, 2.7 Å apart. The moments within atomic spheres, whose radii are about 0.4 of each atom's shortest bond and so grow with it, are Cr ±3.01 μB. r²SCAN searched the magnetic orders from 26 collinear starts, and its best with opposed spins was then relaxed in HSEsol, as were parallel spins. In HSEsol it lies 35 meV per Cr below them, give or take 40 on these k-meshes, which is too little to rank them. The order that can't be ranked against this one has a net moment. In r²SCAN itself, the best order with opposed spins lies 25 meV per Cr below parallel spins.", "r²SCAN had relaxed the crystal to 16.71 Å³ per atom.", "The first relaxation, in r²SCAN, raised the symmetry, so HSEsol was also started from the starting structure. That start ended within 20 meV per atom of the first, which is too near to rank them on these k-meshes. The first one's result is given.", "Band gap (HSEsol): none, so it is a metal. The run keeps the crystal's symmetry, so it would miss a gap that needs orbitals or charges to order."]}, "run_times": {"this_calculation": ["r²SCAN single point, 34 runs (8 atoms): from 8 s (90 k-points, spin-polarised) to 34 s (240 k-points, spin-polarised, light settings) on 4 vCPUs, summing to 8.7 min.", "r²SCAN single point, 30 runs (spin-polarised): from 6 s (16 atoms, 120 k-points, light settings) to 51 s (16 atoms, 5×5×5 k-mesh, light settings) on 16 vCPUs, summing to 7.7 min.", "r²SCAN relaxation, 12 runs (spin-polarised): from 18 s (8 atoms, 300 k-points, 5 steps) to 54 s (16 atoms, 160 k-points, 6 steps) on 16 vCPUs, summing to 5.5 min.", "HSEsol single point, 8 runs (8 atoms, 108 k-points, spin-polarised): 1.8 to 4.4 min each on 16 vCPUs, summing to 23 min.", "HSEsol relaxation, 4 runs (8 atoms, 108 k-points, spin-polarised): from 4.5 min (4 steps) to 55 min (14 steps) on 16 vCPUs, summing to 81 min.", "Together these used 32 vCPU-hours."]}}